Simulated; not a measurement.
{"material": "YGa₂ on InGaP₂(110)", "family": "metallic compounds on III–V and II–VI semiconductors", "design": {"semiconductor": "InGaP2", "face": "(110)", "contact": "YGa2"}, "name": "YGa₂ on InGaP₂(110)", "semiconductor": "InGaP2", "semiconductor_face": "(110)", "contact": "YGa2", "contact_structure": "relaxed from COD 1523117", "contact_space_group": "P6/mmm", "spin": "none, so any magnetic order is left out", "terminating_element": null, "segregated_element": null, "method": "Periodic cells of alternating semiconductor and contact, each with two interfaces and its own orientation of the contact, which takes the strain. The learned potential PET-MAD chose each cell's endings and arrangement. Our DFT code then relaxed all but the semiconductor's middle in r²SCAN (with that build's own PAW datasets, at 480 eV). That build's own runs of the bulk crystals set its energies and levels against tables of the crystals' lattices, energies of formation and HSE06 band edges. Those tables and the comparison with measurements were made beforehand, with older builds of our DFT code. A barrier joins r²SCAN's Fermi level to the bulk's HSE06 band edges through the electrostatic potential in that middle, with spin–orbit coupling in the valence edge. It and the interface energy are means of the cell's two interfaces. The interface energy is against the bulk semiconductor and the strained contact, whose strain energy is the learned potential's, at the chemical potentials given, which are in the middle of any range that is left free, and against the pure element for any added atoms. That with no reservoir has each cell at the potentials that favour it least, of those that the two crystals allow with the difference between the two mixed elements held as given. A relaxation has settled once its forces are under 0.12 eV/Å and the next step promises under 0.03 eV, or once they are under 0.35 eV/Å and two steps have gained under 0.03 eV.", "check_against_measurements": {"summary": "This method failed its comparison with measurements on such contacts. Against 47 published barriers of cleanly laid contacts on III–V crystals, nearly all pure metals and two on an antimony-covered face, it was 0.30 eV off (root mean square), and 0.19 eV too low on average. The difference between two contacts on one crystal was 0.22 eV off, which is worse than the 0.17 eV of predicting none, though the difference between two semiconductors under one metal did beat that. These compounds, the ordered alloys and interface energies are unchecked. So these values are this method's, and aren't known to be a real contact's.", "properties": {}}, "notes": ["every interface is clean and at 0 K; the search lets the outer 3 to 4 Å of each crystal mix, which for a reactive metal can take up most or all of the contact, as that may be only 11 Å thick", "the search is short and can miss the lowest arrangement, and the barriers have no image lowering or band bending", "the k-mesh is shifted to leave out the zone's centre, so states at a band's very edge aren't sampled; a negative barrier means that the Fermi level lies in the band, and its size is rough", "VASP supplied the band edges' small steps from the k-mesh to the true extrema, and the spin–orbit shift", "the two mixed elements' chemical potentials differ as the energies of formation of InP and GaP do, or as nearly as the contact allows", "InGaP₂ is an ordered crystal, which stands for the alloy with equal parts"], "caution": "Some of these results are doubtful; see the notes after them.", "electron_barrier_eV": 0.53, "hole_barrier_eV": 1.21, "hse06_band_gap_eV": 1.73, "interface_energy_J_per_m2": 0.22, "interface_energy_with_no_reservoir_J_per_m2": 0.71, "values_are": "means over the cells", "cells_without_a_result": 0, "barrier_standard_error_eV": 0.07, "barrier_standard_error_is": "from the 0.14 eV by which such a contact's cells usually scatter", "chemical_potentials_against_the_elements_eV": {"In": -0.35, "Ga": -0.64, "P": -0.35, "Y": -1.07}, "cells": [{"contact_face": "(10-10)", "contact_strains_percent": [2.2, -2.8], "area_angstrom2": 68.6, "formula": "Ga52In21P46Y21", "electron_barrier_eV": 0.61, "hole_barrier_eV": 1.12, "interface_energy_J_per_m2": 0.1, "rough_electron_barriers_at_the_semiconductors_upper_and_lower_faces_from_the_field_in_its_middle_eV": [0.55, 0.68], "k_mesh": [6, 2, 1], "largest_force_eV_per_angstrom": 0.108, "relaxation_settled": true, "thickest_mixed_layer_angstrom": 2.2, "contact_atoms": 53, "contact_atoms_over_3.6_angstrom_from_the_semiconductors": 36, "structure_from_the_learned_potential": {"lattice_angstrom": [[0.0, 5.714, 0.0], [-12.006, 0.0, 0.0], [-0.461, -0.228, 45.382]], "species": ["Ga", "Ga", "Ga", "Ga", "Ga", "Ga", "Ga", "Ga", "Y", "Y", "Y", "Y", "P", "P", "P", "Ga", "Y", "In", "In", "In", "P", "P", "P", "P", "P", "P", "Ga", "Ga", "Ga", "In", "In", "In", "P", "P", "P", "Ga", "P", "Ga", "P", "Ga", "P", "P", "In", "P", "In", "P", "In", "Ga", "P", "Ga", "P", "Ga", "P", "P", "In", "P", "In", "P", "In", "Ga", "P", "Ga", "P", "Ga", "P", "P", "In", "P", "In", "P", "In", "Ga", "P", "Ga", "P", "Ga", "P", "P", "P", "P", "In", "In", "In", "Ga", "Ga", "P", "Ga", "P", "P", "P", "P", "In", "In", "In", "P", "Ga", "P", "P", "P", "P", "Y", "Y", "Y", "Y", "Ga", "Ga", "Ga", "Ga", "Ga", "Ga", "Ga", "Ga", "Y", "Y", "Y", "Y", "Ga", "Ga", "Ga", "Ga", "Ga", "Ga", "Ga", "Ga", "Y", "Y", "Y", "Y", "Ga", "Ga", "Ga", "Ga", "Ga", "Ga", "Ga", "Ga", "Y", "Y", "Y", "Y"], "cartesian_positions_angstrom": [[-3.015, 0.939, -17.943], [-11.818, 3.837, -17.884], [-8.843, 0.82, -17.778], [-5.998, 3.695, -17.697], [-1.849, 4.785, -17.009], [-10.695, 2.012, -16.785], [-4.915, 1.759, -16.621], [-7.593, 5.043, -16.235], [-1.441, 2.122, -15.508], [-7.773, 2.277, -15.395], [-4.365, 4.773, -15.287], [-10.738, 5.061, -15.14], [-1.486, 4.956, -14.777], [-10.543, 2.176, -14.439], [-4.172, 1.933, -14.423], [-7.598, 5.702, -13.752], [-2.443, 0.361, -12.538], [-6.073, 2.336, -12.409], [-1.621, 3.099, -12.318], [-10.115, 2.997, -11.97], [-7.88, 4.23, -11.982], [-11.837, 4.869, -12.01], [-4.112, 4.172, -11.938], [-5.992, 1.247, -10.09], [-9.945, 1.343, -10.043], [-2.007, 1.317, -10.004], [-7.963, 5.663, -10.015], [-4.072, 5.564, -9.948], [-11.961, 5.788, -9.871], [-6.026, 2.809, -8.062], [-9.965, 2.86, -7.998], [-2.006, 2.869, -8.001], [-7.99, 4.414, -8.004], [-4.026, 4.36, -7.951], [-11.983, 4.388, -7.974], [-8.004, 0.0, -6.003], [-10.005, 1.308, -6.003], [-4.002, 0.0, -6.003], [-6.003, 1.308, -6.003], [-0.0, 0.0, -6.003], [-2.001, 1.308, -6.003], [-8.004, 4.406, -4.002], [-10.005, 2.857, -4.002], [-4.002, 4.406, -4.002], [-6.003, 2.857, -4.002], [-0.0, 4.406, -4.002], [-2.001, 2.857, -4.002], [-8.004, 0.0, -2.001], [-10.005, 1.308, -2.001], [-4.002, 0.0, -2.001], [-6.003, 1.308, -2.001], [-0.0, 0.0, -2.001], [-2.001, 1.308, -2.001], [-8.004, 4.406, 0.0], [-10.005, 2.857, 0.0], [-4.002, 4.406, 0.0], [-6.003, 2.857, 0.0], [-0.0, 4.406, 0.0], [-2.001, 2.857, 0.0], [-8.004, 0.0, 2.001], [-10.005, 1.308, 2.001], [-4.002, 0.0, 2.001], [-6.003, 1.308, 2.001], [-0.0, 0.0, 2.001], [-2.001, 1.308, 2.001], [-8.004, 4.406, 4.002], [-10.005, 2.857, 4.002], [-4.002, 4.406, 4.002], [-6.003, 2.857, 4.002], [-0.0, 4.406, 4.002], [-2.001, 2.857, 4.002], [-8.004, 0.0, 6.003], [-10.005, 1.308, 6.003], [-4.002, 0.0, 6.003], [-6.003, 1.308, 6.003], [-0.0, 0.0, 6.003], [-2.001, 1.308, 6.003], [-4.027, 4.369, 7.926], [-11.973, 4.398, 7.989], [-8.019, 4.418, 8.075], [-1.977, 2.892, 7.953], [-6.045, 2.842, 8.018], [-9.997, 2.811, 8.053], [-3.978, 5.75, 9.806], [-0.045, 5.656, 9.991], [-1.989, 1.329, 9.916], [-8.006, 5.69, 10.116], [-5.999, 1.299, 10.072], [-10.025, 1.234, 10.108], [-3.956, 4.522, 11.793], [-0.082, 4.443, 12.02], [-2.03, 2.783, 12.03], [-5.905, 2.892, 12.05], [-10.21, 2.809, 12.056], [-8.062, 4.22, 12.187], [-3.31, 0.618, 13.186], [-7.765, 4.752, 14.375], [-5.209, 1.768, 14.371], [-11.177, 1.881, 14.416], [-2.326, 4.753, 14.719], [-11.539, 4.835, 14.833], [-8.057, 1.765, 15.397], [-2.134, 2.056, 15.524], [-5.087, 4.752, 15.481], [-8.822, 4.446, 16.549], [-10.826, 2.37, 16.689], [-5.121, 2.034, 16.76], [-1.809, 5.184, 16.93], [-6.833, 3.445, 17.759], [-9.561, 0.618, 17.871], [-0.759, 3.257, 17.922], [-3.814, 0.391, 17.928], [-0.56, 0.592, 19.244], [-9.619, 3.378, 19.229], [-6.649, 0.518, 19.069], [-3.622, 3.401, 19.105], [-9.529, 0.578, 20.307], [-6.563, 3.434, 20.204], [-3.493, 0.668, 20.315], [-0.443, 3.533, 20.328], [-11.164, 1.889, 21.567], [-8.147, 4.731, 21.53], [-5.264, 1.842, 21.468], [-2.228, 4.698, 21.491], [-2.093, 1.963, 22.719], [-11.082, 4.837, 22.738], [-8.097, 1.949, 22.724], [-5.113, 4.79, 22.673], [-10.918, 2.098, 23.971], [-7.977, 4.89, 23.945], [-5.052, 2.034, 23.866], [-1.967, 4.923, 23.891], [-0.694, 3.281, 25.117], [-9.679, 0.408, 25.185], [-6.702, 3.245, 25.206], [-3.744, 0.395, 25.049], [-3.655, 3.357, 26.156], [-0.609, 0.547, 26.252], [-9.492, 3.378, 26.393], [-6.568, 0.456, 26.326]]}, "structure_relaxed_in_r2scan": {"lattice_angstrom": [[0.0, 5.714, 0.0], [-12.006, 0.0, 0.0], [-0.621, -0.149, 45.376]], "species": ["Ga", "Ga", "Ga", "Ga", "Ga", "Ga", "Ga", "Ga", "Y", "Y", "Y", "Y", "P", "P", "P", "Ga", "Y", "In", "In", "In", "P", "P", "P", "P", "P", "P", "Ga", "Ga", "Ga", "In", "In", "In", "P", "P", "P", "Ga", "P", "Ga", "P", "Ga", "P", "P", "In", "P", "In", "P", "In", "Ga", "P", "Ga", "P", "Ga", "P", "P", "In", "P", "In", "P", "In", "Ga", "P", "Ga", "P", "Ga", "P", "P", "In", "P", "In", "P", "In", "Ga", "P", "Ga", "P", "Ga", "P", "P", "P", "P", "In", "In", "In", "Ga", "Ga", "P", "Ga", "P", "P", "P", "P", "In", "In", "In", "P", "Ga", "P", "P", "P", "P", "Y", "Y", "Y", "Y", "Ga", "Ga", "Ga", "Ga", "Ga", "Ga", "Ga", "Ga", "Y", "Y", "Y", "Y", "Ga", "Ga", "Ga", "Ga", "Ga", "Ga", "Ga", "Ga", "Y", "Y", "Y", "Y", "Ga", "Ga", "Ga", "Ga", "Ga", "Ga", "Ga", "Ga", "Y", "Y", "Y", "Y"], "cartesian_positions_angstrom": [[-3.232, 0.655, -18.0], [-12.06, 3.505, -17.963], [-8.992, 0.662, -17.791], [-6.126, 3.662, -17.794], [-1.513, 5.098, -17.001], [-10.449, 2.238, -16.74], [-4.596, 2.137, -16.735], [-7.546, 5.068, -16.283], [-1.503, 2.168, -15.521], [-7.555, 2.245, -15.466], [-4.4, 4.93, -15.421], [-10.802, 5.035, -15.282], [-1.594, 4.934, -14.765], [-10.772, 2.096, -14.446], [-4.354, 2.007, -14.43], [-7.751, 5.743, -13.753], [-2.433, 0.397, -12.54], [-6.057, 2.414, -12.31], [-1.693, 3.14, -12.352], [-10.143, 2.951, -12.058], [-7.929, 4.219, -12.012], [-11.86, 4.847, -12.015], [-4.137, 4.23, -11.929], [-6.006, 1.212, -10.051], [-9.97, 1.336, -10.063], [-2.022, 1.345, -10.011], [-7.99, 5.637, -10.026], [-4.048, 5.575, -9.933], [-11.985, 5.769, -9.894], [-6.029, 2.81, -8.063], [-9.974, 2.85, -8.023], [-2.001, 2.871, -8.002], [-7.997, 4.405, -7.993], [-4.024, 4.358, -7.937], [-11.988, 4.391, -7.967], [-8.004, 0.0, -6.003], [-10.005, 1.308, -6.003], [-4.002, 0.0, -6.003], [-6.003, 1.308, -6.003], [0.0, 0.0, -6.003], [-2.001, 1.308, -6.003], [-8.004, 4.406, -4.002], [-10.005, 2.857, -4.002], [-4.002, 4.406, -4.002], [-6.003, 2.857, -4.002], [0.0, 4.406, -4.002], [-2.001, 2.857, -4.002], [-8.004, 0.0, -2.001], [-10.005, 1.308, -2.001], [-4.002, 0.0, -2.001], [-6.003, 1.308, -2.001], [0.0, 0.0, -2.001], [-2.001, 1.308, -2.001], [-8.004, 4.406, 0.0], [-10.005, 2.857, 0.0], [-4.002, 4.406, 0.0], [-6.003, 2.857, 0.0], [0.0, 4.406, 0.0], [-2.001, 2.857, 0.0], [-8.004, 0.0, 2.001], [-10.005, 1.308, 2.001], [-4.002, 0.0, 2.001], [-6.003, 1.308, 2.001], [0.0, 0.0, 2.001], [-2.001, 1.308, 2.001], [-8.004, 4.406, 4.002], [-10.005, 2.857, 4.002], [-4.002, 4.406, 4.002], [-6.003, 2.857, 4.002], [0.0, 4.406, 4.002], [-2.001, 2.857, 4.002], [-8.004, 0.0, 6.003], [-10.005, 1.308, 6.003], [-4.002, 0.0, 6.003], [-6.003, 1.308, 6.003], [0.0, 0.0, 6.003], [-2.001, 1.308, 6.003], [-4.014, 4.363, 7.916], [-11.964, 4.405, 7.989], [-8.024, 4.419, 8.069], [-1.96, 2.89, 7.965], [-6.048, 2.844, 8.03], [-9.992, 2.808, 8.067], [-3.966, 5.753, 9.797], [-0.031, 5.659, 10.012], [-1.978, 1.336, 9.923], [-7.985, 5.668, 10.14], [-5.986, 1.314, 10.078], [-9.998, 1.222, 10.1], [-3.923, 4.548, 11.782], [-0.048, 4.484, 12.053], [-1.996, 2.82, 12.049], [-5.872, 2.919, 12.069], [-10.233, 2.785, 12.067], [-8.072, 4.186, 12.204], [-3.274, 0.645, 13.152], [-7.775, 4.85, 14.344], [-5.174, 1.795, 14.348], [-11.226, 1.871, 14.363], [-2.319, 4.732, 14.633], [-11.465, 4.853, 14.958], [-8.074, 1.827, 15.367], [-2.131, 2.046, 15.507], [-5.097, 4.779, 15.416], [-8.707, 4.478, 16.558], [-10.92, 2.256, 16.646], [-5.115, 2.051, 16.721], [-1.919, 5.11, 16.846], [-6.746, 3.484, 17.751], [-9.55, 0.632, 17.796], [-0.755, 3.29, 17.85], [-3.82, 0.434, 17.875], [-0.632, 0.591, 19.126], [-9.683, 3.388, 19.13], [-6.707, 0.547, 19.023], [-3.673, 3.414, 19.062], [-9.69, 0.517, 20.234], [-6.709, 3.38, 20.197], [-3.675, 0.584, 20.264], [-0.615, 3.454, 20.264], [-11.143, 1.991, 21.467], [-8.134, 4.865, 21.456], [-5.169, 2.025, 21.451], [-2.168, 4.846, 21.442], [-2.167, 1.99, 22.651], [-11.164, 4.855, 22.672], [-8.182, 1.997, 22.659], [-5.187, 4.86, 22.652], [-11.156, 1.978, 23.874], [-8.202, 4.841, 23.879], [-5.253, 1.988, 23.854], [-2.199, 4.824, 23.852], [-0.647, 3.432, 25.022], [-9.649, 0.583, 25.137], [-6.677, 3.454, 25.127], [-3.661, 0.619, 25.002], [-3.712, 3.415, 26.211], [-0.651, 0.57, 26.203], [-9.642, 3.437, 26.297], [-6.735, 0.586, 26.298]]}}, {"contact_face": "(10-11)", "contact_strains_percent": [4.0, -4.2], "area_angstrom2": 91.5, "formula": "Ga58In24P52Y23", "electron_barrier_eV": 0.46, "hole_barrier_eV": 1.28, "interface_energy_J_per_m2": 0.19, "k_mesh": [4, 2, 1], "largest_force_eV_per_angstrom": 0.076, "relaxation_settled": true, "thickest_mixed_layer_angstrom": 2.9, "contact_atoms": 57, "contact_atoms_over_3.6_angstrom_from_the_semiconductors": 33, "structure_from_the_learned_potential": {"lattice_angstrom": [[8.004, 0.0, 0.0], [0.0, 11.427, 0.0], [1.961, 1.557, 38.202]], "species": ["Ga", "Ga", "Ga", "Ga", "Y", "Ga", "Y", "Y", "Y", "Ga", "Ga", "Ga", "P", "Ga", "Y", "Y", "Y", "Ga", "Y", "Ga", "P", "P", "P", "P", "P", "Y", "Ga", "Y", "P", "P", "Ga", "Ga", "Ga", "In", "In", "P", "In", "P", "P", "In", "P", "Ga", "P", "Ga", "P", "Ga", "P", "Ga", "P", "P", "In", "P", "In", "P", "In", "P", "In", "Ga", "P", "Ga", "P", "Ga", "P", "Ga", "P", "P", "In", "P", "In", "P", "In", "P", "In", "Ga", "P", "Ga", "P", "Ga", "P", "Ga", "P", "P", "In", "P", "In", "P", "In", "P", "In", "Ga", "P", "Ga", "P", "Ga", "P", "Ga", "P", "P", "P", "P", "In", "In", "P", "In", "In", "Ga", "Ga", "P", "P", "Ga", "Ga", "P", "P", "P", "P", "In", "In", "P", "In", "In", "P", "Y", "Ga", "Ga", "Ga", "Y", "Y", "Y", "Y", "Ga", "Ga", "Ga", "Ga", "Ga", "Ga", "Ga", "Ga", "Y", "Y", "Y", "Y", "Ga", "Ga", "Ga", "Ga", "Ga", "Ga", "Ga", "Ga", "Y", "Y", "Y", "Y", "Ga", "Ga", "Ga", "Ga"], "cartesian_positions_angstrom": [[0.015, 1.122, -15.849], [2.07, 6.702, -15.928], [6.009, 6.647, -15.888], [4.016, 1.119, -15.782], [2.001, 10.15, -15.622], [0.021, 7.846, -15.392], [6.055, 10.18, -15.48], [0.046, 4.442, -15.463], [4.008, 4.433, -15.455], [4.06, 7.922, -15.306], [6.025, 2.221, -14.925], [2.0, 2.207, -14.916], [0.402, 9.099, -13.469], [3.721, 9.353, -13.362], [6.047, 7.18, -13.002], [2.091, 6.899, -12.984], [-0.002, 0.636, -12.941], [6.158, 3.484, -12.672], [3.914, 0.963, -12.779], [1.918, 3.437, -12.602], [0.015, 5.049, -12.341], [5.822, 10.279, -12.565], [4.076, 4.768, -12.288], [1.946, 11.193, -11.217], [6.829, 2.147, -10.698], [-0.017, 9.307, -10.643], [1.424, 1.958, -10.503], [3.96, 9.4, -10.506], [6.007, 7.194, -10.098], [2.005, 7.205, -10.097], [4.02, 5.74, -10.026], [0.008, 5.776, -9.989], [5.817, 0.069, -10.331], [6.107, 2.883, -8.12], [2.002, 2.786, -8.122], [4.021, 4.384, -8.062], [5.986, 8.646, -7.842], [7.956, 10.212, -8.03], [0.066, 4.478, -7.995], [1.934, 8.656, -7.831], [3.95, 10.14, -7.916], [8.004, 0.0, -6.003], [6.003, 7.021, -6.003], [8.004, 5.714, -6.003], [6.003, 1.308, -6.003], [4.002, 0.0, -6.003], [2.001, 7.021, -6.003], [4.002, 5.714, -6.003], [2.001, 1.308, -6.003], [8.004, 10.119, -4.002], [6.003, 8.57, -4.002], [8.004, 4.406, -4.002], [6.003, 2.857, -4.002], [4.002, 10.119, -4.002], [2.001, 8.57, -4.002], [4.002, 4.406, -4.002], [2.001, 2.857, -4.002], [8.004, 0.0, -2.001], [6.003, 7.021, -2.001], [8.004, 5.714, -2.001], [6.003, 1.308, -2.001], [4.002, 0.0, -2.001], [2.001, 7.021, -2.001], [4.002, 5.714, -2.001], [2.001, 1.308, -2.001], [8.004, 10.119, 0.0], [6.003, 8.57, 0.0], [8.004, 4.406, 0.0], [6.003, 2.857, 0.0], [4.002, 10.119, 0.0], [2.001, 8.57, 0.0], [4.002, 4.406, 0.0], [2.001, 2.857, 0.0], [8.004, 0.0, 2.001], [6.003, 7.021, 2.001], [8.004, 5.714, 2.001], [6.003, 1.308, 2.001], [4.002, 0.0, 2.001], [2.001, 7.021, 2.001], [4.002, 5.714, 2.001], [2.001, 1.308, 2.001], [8.004, 10.119, 4.002], [6.003, 8.57, 4.002], [8.004, 4.406, 4.002], [6.003, 2.857, 4.002], [4.002, 10.119, 4.002], [2.001, 8.57, 4.002], [4.002, 4.406, 4.002], [2.001, 2.857, 4.002], [8.004, 0.0, 6.003], [6.003, 7.021, 6.003], [8.004, 5.714, 6.003], [6.003, 1.308, 6.003], [4.002, 0.0, 6.003], [2.001, 7.021, 6.003], [4.002, 5.714, 6.003], [2.001, 1.308, 6.003], [-0.003, 10.058, 7.944], [3.998, 10.025, 7.945], [8.0, 4.407, 7.979], [5.965, 2.91, 7.951], [2.031, 2.912, 7.95], [3.999, 4.486, 8.097], [6.02, 8.491, 8.074], [1.977, 8.49, 8.075], [3.995, 11.479, 9.764], [7.998, 11.377, 9.877], [1.982, 1.3, 9.869], [6.01, 1.3, 9.872], [7.993, 5.543, 9.999], [3.995, 5.684, 10.216], [1.978, 6.997, 10.221], [6.01, 7.001, 10.224], [-0.003, 10.063, 11.815], [3.995, 10.5, 11.869], [2.048, 2.549, 12.032], [5.928, 2.551, 12.034], [7.992, 4.234, 12.136], [5.775, 8.826, 12.149], [2.221, 8.82, 12.148], [3.99, 4.54, 12.332], [7.999, 6.891, 12.591], [3.982, 6.497, 14.056], [1.993, 0.983, 14.159], [5.988, 0.982, 14.161], [6.004, 4.319, 14.568], [1.971, 4.315, 14.57], [7.993, 10.295, 14.569], [3.992, 10.301, 14.615], [6.176, 7.562, 14.744], [1.794, 7.571, 14.75], [7.99, 1.921, 15.15], [3.989, 1.898, 15.18], [1.997, 9.163, 16.727], [5.987, 9.15, 16.727], [7.993, 3.563, 16.885], [3.99, 3.537, 16.903], [3.992, 6.868, 17.133], [7.996, 6.876, 17.151], [6.003, 1.194, 17.326], [1.981, 1.184, 17.314], [5.992, 4.57, 17.659], [1.99, 4.566, 17.666], [7.99, 10.228, 17.597], [3.998, 10.229, 17.599], [4.002, 11.626, 19.586], [7.987, 11.597, 19.627], [6.002, 5.896, 19.638], [1.993, 5.91, 19.636], [5.993, 9.267, 19.886], [2.005, 9.274, 19.867], [7.994, 3.642, 20.052], [3.989, 3.65, 20.062], [6.001, 1.331, 20.364], [1.984, 1.319, 20.323], [7.998, 7.022, 20.237], [4.002, 7.001, 20.242]]}, "structure_relaxed_in_r2scan": {"lattice_angstrom": [[8.004, 0.0, 0.0], [0.0, 11.427, 0.0], [1.978, 1.632, 38.211]], "species": ["Ga", "Ga", "Ga", "Ga", "Y", "Ga", "Y", "Y", "Y", "Ga", "Ga", "Ga", "P", "Ga", "Y", "Y", "Y", "Ga", "Y", "Ga", "P", "P", "P", "P", "P", "Y", "Ga", "Y", "P", "P", "Ga", "Ga", "Ga", "In", "In", "P", "In", "P", "P", "In", "P", "Ga", "P", "Ga", "P", "Ga", "P", "Ga", "P", "P", "In", "P", "In", "P", "In", "P", "In", "Ga", "P", "Ga", "P", "Ga", "P", "Ga", "P", "P", "In", "P", "In", "P", "In", "P", "In", "Ga", "P", "Ga", "P", "Ga", "P", "Ga", "P", "P", "In", "P", "In", "P", "In", "P", "In", "Ga", "P", "Ga", "P", "Ga", "P", "Ga", "P", "P", "P", "P", "In", "In", "P", "In", "In", "Ga", "Ga", "P", "P", "Ga", "Ga", "P", "P", "P", "P", "In", "In", "P", "In", "In", "P", "Y", "Ga", "Ga", "Ga", "Y", "Y", "Y", "Y", "Ga", "Ga", "Ga", "Ga", "Ga", "Ga", "Ga", "Ga", "Y", "Y", "Y", "Y", "Ga", "Ga", "Ga", "Ga", "Ga", "Ga", "Ga", "Ga", "Y", "Y", "Y", "Y", "Ga", "Ga", "Ga", "Ga"], "cartesian_positions_angstrom": [[-0.006, 1.193, -15.907], [2.051, 6.704, -15.94], [5.997, 6.634, -15.877], [4.012, 1.178, -15.844], [1.975, 10.143, -15.601], [0.005, 7.83, -15.379], [6.034, 10.165, -15.473], [0.037, 4.428, -15.48], [3.99, 4.41, -15.474], [4.045, 7.894, -15.339], [6.015, 2.202, -14.9], [1.982, 2.122, -14.87], [0.342, 9.13, -13.47], [3.76, 9.32, -13.392], [6.024, 7.171, -12.978], [2.074, 6.921, -12.988], [-0.022, 0.643, -12.94], [6.141, 3.536, -12.692], [3.926, 0.951, -12.786], [1.899, 3.478, -12.633], [0.0, 5.093, -12.308], [5.821, 10.249, -12.57], [4.053, 4.81, -12.278], [1.938, 11.207, -11.234], [6.783, 2.154, -10.686], [-0.032, 9.316, -10.64], [1.401, 1.971, -10.536], [3.982, 9.416, -10.525], [5.996, 7.195, -10.064], [1.998, 7.224, -10.092], [4.007, 5.754, -10.022], [0.009, 5.794, -9.962], [5.869, 0.038, -10.363], [6.098, 2.886, -8.135], [2.008, 2.782, -8.146], [4.014, 4.388, -8.052], [5.991, 8.67, -7.846], [7.985, 10.205, -8.01], [0.067, 4.465, -7.977], [1.957, 8.665, -7.834], [3.956, 10.167, -7.93], [8.004, 0.0, -6.003], [6.003, 7.021, -6.003], [8.004, 5.714, -6.003], [6.003, 1.308, -6.003], [4.002, 0.0, -6.003], [2.001, 7.021, -6.003], [4.002, 5.714, -6.003], [2.001, 1.308, -6.003], [8.004, 10.119, -4.002], [6.003, 8.57, -4.002], [8.004, 4.406, -4.002], [6.003, 2.857, -4.002], [4.002, 10.119, -4.002], [2.001, 8.57, -4.002], [4.002, 4.406, -4.002], [2.001, 2.857, -4.002], [8.004, 0.0, -2.001], [6.003, 7.021, -2.001], [8.004, 5.714, -2.001], [6.003, 1.308, -2.001], [4.002, 0.0, -2.001], [2.001, 7.021, -2.001], [4.002, 5.714, -2.001], [2.001, 1.308, -2.001], [8.004, 10.119, 0.0], [6.003, 8.57, 0.0], [8.004, 4.406, 0.0], [6.003, 2.857, 0.0], [4.002, 10.119, 0.0], [2.001, 8.57, 0.0], [4.002, 4.406, 0.0], [2.001, 2.857, 0.0], [8.004, 0.0, 2.001], [6.003, 7.021, 2.001], [8.004, 5.714, 2.001], [6.003, 1.308, 2.001], [4.002, 0.0, 2.001], [2.001, 7.021, 2.001], [4.002, 5.714, 2.001], [2.001, 1.308, 2.001], [8.004, 10.119, 4.002], [6.003, 8.57, 4.002], [8.004, 4.406, 4.002], [6.003, 2.857, 4.002], [4.002, 10.119, 4.002], [2.001, 8.57, 4.002], [4.002, 4.406, 4.002], [2.001, 2.857, 4.002], [8.004, 0.0, 6.003], [6.003, 7.021, 6.003], [8.004, 5.714, 6.003], [6.003, 1.308, 6.003], [4.002, 0.0, 6.003], [2.001, 7.021, 6.003], [4.002, 5.714, 6.003], [2.001, 1.308, 6.003], [-0.002, 10.059, 7.937], [4.0, 10.028, 7.936], [8.002, 4.396, 7.977], [5.968, 2.9, 7.972], [2.032, 2.901, 7.971], [4.0, 4.475, 8.079], [6.02, 8.489, 8.091], [1.98, 8.49, 8.09], [3.999, 11.456, 9.786], [8.002, 11.361, 9.896], [1.989, 1.291, 9.89], [6.01, 1.291, 9.892], [8.0, 5.541, 10.017], [3.998, 5.677, 10.221], [1.981, 6.992, 10.195], [6.015, 6.992, 10.198], [-0.006, 10.034, 11.806], [3.996, 10.471, 11.882], [2.036, 2.535, 12.066], [5.955, 2.537, 12.068], [7.999, 4.247, 12.133], [5.777, 8.802, 12.133], [2.217, 8.801, 12.127], [3.993, 4.592, 12.373], [7.999, 6.896, 12.642], [3.985, 6.528, 14.066], [2.001, 0.951, 14.176], [5.983, 0.952, 14.183], [5.991, 4.325, 14.566], [1.996, 4.32, 14.57], [7.996, 10.288, 14.561], [3.995, 10.279, 14.615], [6.176, 7.557, 14.757], [1.798, 7.566, 14.76], [7.994, 1.912, 15.124], [3.992, 1.914, 15.16], [2.009, 9.18, 16.73], [5.976, 9.175, 16.729], [7.995, 3.555, 16.859], [3.991, 3.569, 16.87], [3.993, 6.868, 17.144], [7.994, 6.89, 17.16], [5.996, 1.21, 17.327], [1.988, 1.196, 17.314], [6.0, 4.558, 17.654], [1.984, 4.56, 17.652], [7.992, 10.225, 17.595], [3.992, 10.221, 17.63], [3.998, 11.691, 19.577], [7.983, 11.667, 19.582], [6.005, 5.977, 19.577], [1.988, 5.971, 19.577], [5.99, 9.293, 19.882], [2.002, 9.305, 19.898], [7.992, 3.686, 20.016], [3.994, 3.682, 20.03], [6.003, 1.342, 20.388], [1.977, 1.324, 20.37], [8.003, 7.019, 20.289], [3.996, 6.97, 20.311]]}}, {"contact_face": "(11-21)", "contact_strains_percent": [6.1, -3.6], "area_angstrom2": 68.6, "formula": "Ga43In21P43Y16", "electron_barrier_eV": 0.46, "hole_barrier_eV": 1.28, "interface_energy_J_per_m2": 0.21, "rough_electron_barriers_at_the_semiconductors_upper_and_lower_faces_from_the_field_in_its_middle_eV": [0.26, 0.65], "k_mesh": [4, 4, 1], "largest_force_eV_per_angstrom": 0.07, "relaxation_settled": true, "thickest_mixed_layer_angstrom": 1.4, "contact_atoms": 40, "contact_atoms_over_3.6_angstrom_from_the_semiconductors": 23, "structure_from_the_learned_potential": {"lattice_angstrom": [[4.002, 5.714, 0.0], [-8.004, 5.714, 0.0], [-1.575, 1.989, 40.485]], "species": ["Ga", "Ga", "Ga", "Ga", "Y", "Y", "Ga", "Ga", "Ga", "Ga", "Y", "Y", "P", "P", "In", "In", "In", "Y", "P", "P", "P", "P", "P", "Ga", "Ga", "Ga", "In", "In", "In", "P", "P", "P", "Ga", "P", "Ga", "P", "Ga", "P", "P", "In", "P", "In", "P", "In", "Ga", "P", "Ga", "P", "Ga", "P", "P", "In", "P", "In", "P", "In", "Ga", "P", "Ga", "P", "Ga", "P", "P", "In", "P", "In", "P", "In", "Ga", "P", "Ga", "P", "Ga", "P", "P", "P", "P", "In", "In", "In", "Ga", "Ga", "Ga", "P", "P", "P", "P", "P", "In", "In", "In", "P", "Y", "P", "Ga", "P", "P", "Y", "Y", "Ga", "Ga", "Ga", "Ga", "Y", "Y", "Ga", "Ga", "Ga", "Ga", "Y", "Y", "Ga", "Ga", "Ga", "Ga", "Y", "Y", "Ga", "Ga", "Ga", "Ga", "Y", "Y"], "cartesian_positions_angstrom": [[-5.577, 5.68, -17.16], [-2.562, 9.208, -17.184], [0.517, 5.683, -17.054], [-0.592, 3.521, -17.062], [2.339, 2.923, -16.282], [-3.685, 2.977, -16.229], [-3.845, 5.988, -15.556], [-2.545, 7.965, -15.068], [2.242, 5.764, -15.377], [-0.743, 2.199, -14.906], [-1.151, 5.27, -14.479], [-6.823, 5.152, -14.39], [-6.622, 7.751, -13.844], [-3.964, 4.8, -13.571], [1.925, 4.452, -13.059], [-0.741, 8.056, -12.883], [-1.804, 2.587, -12.293], [-4.238, 7.392, -12.439], [-0.33, 4.684, -11.94], [-3.811, 10.048, -11.931], [2.041, 6.964, -10.085], [-2.125, 7.085, -10.175], [-5.925, 7.017, -10.151], [-0.094, 5.78, -9.922], [-3.913, 11.374, -9.997], [-4.015, 5.938, -9.441], [-1.921, 2.798, -8.063], [-2.08, 8.538, -8.059], [-5.986, 8.552, -8.076], [0.015, 4.414, -7.995], [-4.014, 10.139, -7.978], [-3.988, 4.261, -7.896], [-4.002, 5.714, -6.003], [-2.001, 7.021, -6.003], [4.002, 5.714, -6.003], [-6.003, 7.021, -6.003], [-0.0, 5.714, -6.003], [2.001, 7.021, -6.003], [-4.002, 4.406, -4.002], [-2.001, 8.57, -4.002], [-4.002, 10.119, -4.002], [2.001, 2.857, -4.002], [-0.0, 4.406, -4.002], [-2.001, 2.857, -4.002], [-4.002, 5.714, -2.001], [-2.001, 7.021, -2.001], [4.002, 5.714, -2.001], [-6.003, 7.021, -2.001], [-0.0, 5.714, -2.001], [2.001, 7.021, -2.001], [-4.002, 4.406, 0.0], [-2.001, 8.57, 0.0], [-4.002, 10.119, 0.0], [2.001, 2.857, 0.0], [-0.0, 4.406, 0.0], [-2.001, 2.857, 0.0], [-4.002, 5.714, 2.001], [-2.001, 7.021, 2.001], [4.002, 5.714, 2.001], [-6.003, 7.021, 2.001], [-0.0, 5.714, 2.001], [2.001, 7.021, 2.001], [-4.002, 4.406, 4.002], [-2.001, 8.57, 4.002], [-4.002, 10.119, 4.002], [2.001, 2.857, 4.002], [-0.0, 4.406, 4.002], [-2.001, 2.857, 4.002], [-4.002, 5.714, 6.003], [-2.001, 7.021, 6.003], [4.002, 5.714, 6.003], [-6.003, 7.021, 6.003], [-0.0, 5.714, 6.003], [2.001, 7.021, 6.003], [-0.035, 4.375, 7.973], [-4.0, 10.089, 7.988], [-3.979, 4.439, 8.029], [-2.031, 2.843, 7.977], [-6.02, 8.565, 7.997], [-1.966, 8.573, 8.021], [-4.059, 11.428, 9.924], [-0.012, 5.596, 9.976], [-3.982, 5.757, 10.0], [1.921, 6.952, 9.934], [-6.018, 6.975, 9.998], [-1.95, 7.067, 10.165], [-0.054, 4.157, 11.908], [-4.099, 10.177, 11.942], [-2.17, 2.734, 11.932], [-5.99, 8.451, 12.009], [-1.954, 8.887, 12.047], [-3.934, 4.659, 12.103], [-1.65, 5.869, 13.214], [1.466, 6.78, 13.809], [3.635, 5.726, 13.938], [-6.652, 7.366, 14.258], [-1.691, 8.205, 14.529], [-4.991, 5.016, 15.111], [0.934, 4.421, 15.097], [0.582, 7.984, 15.664], [-2.112, 4.398, 15.732], [-4.264, 10.052, 16.005], [-5.129, 7.823, 16.004], [-0.317, 1.448, 16.905], [-2.324, 7.11, 16.966], [-2.504, 10.08, 17.674], [-0.604, 4.382, 17.667], [0.601, 6.486, 17.722], [-5.447, 6.494, 17.965], [-5.594, 9.486, 18.691], [-3.55, 3.717, 18.624], [-3.711, 6.643, 19.632], [2.239, 6.696, 19.53], [-2.656, 8.792, 19.702], [-0.663, 3.088, 19.691], [-0.792, 6.008, 20.569], [-6.793, 5.999, 20.599], [1.055, 3.265, 21.35], [-0.941, 8.962, 21.39], [2.169, 5.372, 21.544], [-3.818, 5.338, 21.635], [-3.984, 8.311, 22.391], [-2.047, 2.615, 22.398]]}, "structure_relaxed_in_r2scan": {"lattice_angstrom": [[4.002, 5.714, 0.0], [-8.004, 5.714, 0.0], [-1.503, 1.929, 40.475]], "species": ["Ga", "Ga", "Ga", "Ga", "Y", "Y", "Ga", "Ga", "Ga", "Ga", "Y", "Y", "P", "P", "In", "In", "In", "Y", "P", "P", "P", "P", "P", "Ga", "Ga", "Ga", "In", "In", "In", "P", "P", "P", "Ga", "P", "Ga", "P", "Ga", "P", "P", "In", "P", "In", "P", "In", "Ga", "P", "Ga", "P", "Ga", "P", "P", "In", "P", "In", "P", "In", "Ga", "P", "Ga", "P", "Ga", "P", "P", "In", "P", "In", "P", "In", "Ga", "P", "Ga", "P", "Ga", "P", "P", "P", "P", "In", "In", "In", "Ga", "Ga", "Ga", "P", "P", "P", "P", "P", "In", "In", "In", "P", "Y", "P", "Ga", "P", "P", "Y", "Y", "Ga", "Ga", "Ga", "Ga", "Y", "Y", "Ga", "Ga", "Ga", "Ga", "Y", "Y", "Ga", "Ga", "Ga", "Ga", "Y", "Y", "Ga", "Ga", "Ga", "Ga", "Y", "Y"], "cartesian_positions_angstrom": [[-5.548, 5.686, -17.171], [-2.65, 9.285, -17.142], [0.51, 5.724, -16.997], [-0.608, 3.581, -17.068], [2.297, 2.932, -16.258], [-3.718, 3.02, -16.184], [-3.883, 6.017, -15.499], [-2.495, 7.936, -15.104], [2.303, 5.733, -15.358], [-0.686, 2.198, -14.965], [-1.165, 5.269, -14.438], [-6.814, 5.135, -14.355], [-6.586, 7.737, -13.822], [-3.943, 4.768, -13.551], [1.94, 4.461, -13.042], [-0.829, 8.067, -12.786], [-1.877, 2.573, -12.411], [-4.238, 7.369, -12.434], [-0.324, 4.649, -11.923], [-3.797, 10.018, -11.901], [2.054, 6.968, -10.128], [-2.102, 7.086, -10.16], [-5.933, 7.015, -10.137], [-0.066, 5.774, -9.929], [-3.922, 11.37, -10.001], [-4.011, 5.952, -9.415], [-1.91, 2.782, -8.096], [-2.08, 8.542, -8.064], [-5.984, 8.552, -8.083], [0.017, 4.412, -7.986], [-4.013, 10.136, -7.967], [-3.98, 4.249, -7.882], [-4.002, 5.714, -6.003], [-2.001, 7.021, -6.003], [4.002, 5.714, -6.003], [-6.003, 7.021, -6.003], [0.0, 5.714, -6.003], [2.001, 7.021, -6.003], [-4.002, 4.406, -4.002], [-2.001, 8.57, -4.002], [-4.002, 10.119, -4.002], [2.001, 2.857, -4.002], [0.0, 4.406, -4.002], [-2.001, 2.857, -4.002], [-4.002, 5.714, -2.001], [-2.001, 7.021, -2.001], [4.002, 5.714, -2.001], [-6.003, 7.021, -2.001], [0.0, 5.714, -2.001], [2.001, 7.021, -2.001], [-4.002, 4.406, 0.0], [-2.001, 8.57, 0.0], [-4.002, 10.119, 0.0], [2.001, 2.857, 0.0], [0.0, 4.406, 0.0], [-2.001, 2.857, 0.0], [-4.002, 5.714, 2.001], [-2.001, 7.021, 2.001], [4.002, 5.714, 2.001], [-6.003, 7.021, 2.001], [0.0, 5.714, 2.001], [2.001, 7.021, 2.001], [-4.002, 4.406, 4.002], [-2.001, 8.57, 4.002], [-4.002, 10.119, 4.002], [2.001, 2.857, 4.002], [0.0, 4.406, 4.002], [-2.001, 2.857, 4.002], [-4.002, 5.714, 6.003], [-2.001, 7.021, 6.003], [4.002, 5.714, 6.003], [-6.003, 7.021, 6.003], [0.0, 5.714, 6.003], [2.001, 7.021, 6.003], [-0.035, 4.374, 7.96], [-3.999, 10.091, 7.978], [-3.986, 4.438, 8.019], [-2.035, 2.839, 7.989], [-6.017, 8.56, 8.014], [-1.969, 8.567, 8.038], [-4.052, 11.419, 9.935], [-0.033, 5.599, 9.979], [-3.966, 5.754, 10.017], [1.922, 6.947, 9.929], [-6.012, 6.974, 9.997], [-1.952, 7.082, 10.141], [-0.057, 4.168, 11.88], [-4.102, 10.173, 11.94], [-2.158, 2.735, 11.941], [-6.0, 8.457, 12.022], [-1.957, 8.886, 12.073], [-3.923, 4.656, 12.106], [-1.627, 5.869, 13.246], [1.439, 6.754, 13.776], [3.62, 5.712, 13.946], [-6.645, 7.366, 14.24], [-1.689, 8.209, 14.559], [-4.999, 5.033, 15.089], [0.925, 4.448, 15.148], [0.591, 7.982, 15.648], [-2.112, 4.388, 15.728], [-4.27, 10.068, 16.031], [-5.218, 7.875, 16.045], [-0.313, 1.459, 16.899], [-2.342, 7.11, 16.978], [-2.504, 10.102, 17.702], [-0.657, 4.429, 17.707], [0.596, 6.503, 17.728], [-5.459, 6.503, 17.969], [-5.587, 9.48, 18.705], [-3.544, 3.714, 18.653], [-3.744, 6.678, 19.652], [2.196, 6.723, 19.564], [-2.629, 8.785, 19.722], [-0.626, 3.063, 19.678], [-0.783, 6.023, 20.533], [-6.79, 5.992, 20.614], [1.044, 3.278, 21.372], [-0.966, 8.981, 21.463], [2.226, 5.332, 21.521], [-3.767, 5.31, 21.627], [-3.952, 8.302, 22.434], [-2.018, 2.593, 22.449]]}}, {"contact_face": "(10-11)", "contact_strains_percent": [2.5, -2.8], "area_angstrom2": 91.5, "formula": "Ga58In26P55Y21", "electron_barrier_eV": 0.58, "hole_barrier_eV": 1.15, "interface_energy_J_per_m2": 0.39, "rough_electron_barriers_at_the_semiconductors_upper_and_lower_faces_from_the_field_in_its_middle_eV": [0.52, 0.64], "k_mesh": [6, 2, 1], "largest_force_eV_per_angstrom": 0.102, "relaxation_settled": true, "thickest_mixed_layer_angstrom": 2.6, "contact_atoms": 54, "contact_atoms_over_3.6_angstrom_from_the_semiconductors": 29, "structure_from_the_learned_potential": {"lattice_angstrom": [[0.0, 5.714, 0.0], [-16.008, 0.0, 0.0], [1.838, 2.907, 39.098]], "species": ["Y", "Y", "Y", "Y", "Ga", "Ga", "Ga", "Ga", "Ga", "Ga", "Ga", "Ga", "Y", "Y", "Y", "Y", "P", "Ga", "In", "In", "P", "P", "P", "P", "P", "P", "P", "Ga", "Ga", "Ga", "Ga", "In", "In", "In", "In", "P", "P", "P", "P", "Ga", "P", "Ga", "P", "Ga", "P", "Ga", "P", "P", "In", "P", "In", "P", "In", "P", "In", "Ga", "P", "Ga", "P", "Ga", "P", "Ga", "P", "P", "In", "P", "In", "P", "In", "P", "In", "Ga", "P", "Ga", "P", "Ga", "P", "Ga", "P", "P", "In", "P", "In", "P", "In", "P", "In", "Ga", "P", "Ga", "P", "Ga", "P", "Ga", "P", "P", "P", "P", "P", "In", "In", "In", "In", "Ga", "Ga", "Ga", "P", "Ga", "P", "P", "P", "P", "In", "P", "In", "P", "P", "In", "In", "Y", "P", "Y", "Ga", "P", "Y", "Ga", "Y", "Y", "Ga", "Ga", "Ga", "P", "Ga", "Ga", "Ga", "Ga", "Y", "Y", "Y", "Y", "Ga", "Ga", "Ga", "Ga", "Ga", "Ga", "Ga", "Ga", "Y", "Y", "Y", "Y", "Ga", "Ga", "Ga", "Ga", "Ga", "Ga", "Ga", "Ga"], "cartesian_positions_angstrom": [[-4.986, 3.61, -16.116], [-13.158, 0.615, -16.281], [-1.035, 4.913, -16.059], [-9.315, 1.86, -16.054], [0.04, 2.033, -15.684], [-12.099, 3.569, -15.625], [-8.024, 4.729, -15.539], [-4.042, 0.921, -15.202], [-7.09, 2.671, -14.335], [-3.221, 4.74, -13.935], [-11.534, 1.856, -14.014], [-15.308, 0.58, -13.901], [-10.393, 4.912, -13.567], [-14.351, 3.471, -13.377], [-6.295, 5.75, -13.271], [-2.013, 2.13, -13.069], [-0.94, 4.887, -13.027], [-13.208, 0.637, -12.662], [-9.308, 2.095, -12.452], [-6.133, 2.876, -11.81], [-3.977, 4.166, -11.802], [-12.353, 4.353, -11.75], [-8.242, 4.434, -11.771], [-1.958, 1.399, -10.247], [-14.029, 1.408, -10.252], [-10.027, 1.298, -10.058], [-6.021, 1.107, -10.012], [-3.843, 5.676, -9.975], [-12.082, 5.734, -9.876], [-8.144, 5.625, -9.76], [0.006, 5.981, -9.714], [-2.008, 2.812, -8.086], [-13.988, 2.841, -8.078], [-5.958, 2.808, -8.037], [-10.03, 2.835, -8.033], [-3.98, 4.396, -7.994], [-0.002, 4.39, -8.003], [-12.009, 4.401, -7.945], [-7.99, 4.304, -7.876], [-12.006, 0.0, -6.003], [-14.007, 1.308, -6.003], [-8.004, 0.0, -6.003], [-10.005, 1.308, -6.003], [-4.002, 0.0, -6.003], [-6.003, 1.308, -6.003], [-0.0, 0.0, -6.003], [-2.001, 1.308, -6.003], [-12.006, 4.406, -4.002], [-14.007, 2.857, -4.002], [-8.004, 4.406, -4.002], [-10.005, 2.857, -4.002], [-4.002, 4.406, -4.002], [-6.003, 2.857, -4.002], [-0.0, 4.406, -4.002], [-2.001, 2.857, -4.002], [-12.006, 0.0, -2.001], [-14.007, 1.308, -2.001], [-8.004, 0.0, -2.001], [-10.005, 1.308, -2.001], [-4.002, 0.0, -2.001], [-6.003, 1.308, -2.001], [-0.0, 0.0, -2.001], [-2.001, 1.308, -2.001], [-12.006, 4.406, 0.0], [-14.007, 2.857, 0.0], [-8.004, 4.406, 0.0], [-10.005, 2.857, 0.0], [-4.002, 4.406, 0.0], [-6.003, 2.857, 0.0], [-0.0, 4.406, 0.0], [-2.001, 2.857, 0.0], [-12.006, 0.0, 2.001], [-14.007, 1.308, 2.001], [-8.004, 0.0, 2.001], [-10.005, 1.308, 2.001], [-4.002, 0.0, 2.001], [-6.003, 1.308, 2.001], [-0.0, 0.0, 2.001], [-2.001, 1.308, 2.001], [-12.006, 4.406, 4.002], [-14.007, 2.857, 4.002], [-8.004, 4.406, 4.002], [-10.005, 2.857, 4.002], [-4.002, 4.406, 4.002], [-6.003, 2.857, 4.002], [-0.0, 4.406, 4.002], [-2.001, 2.857, 4.002], [-12.006, 0.0, 6.003], [-14.007, 1.308, 6.003], [-8.004, 0.0, 6.003], [-10.005, 1.308, 6.003], [-4.002, 0.0, 6.003], [-6.003, 1.308, 6.003], [-0.0, 0.0, 6.003], [-2.001, 1.308, 6.003], [-11.992, 4.371, 7.946], [-8.027, 4.428, 7.999], [-0.011, 4.381, 7.997], [-3.991, 4.399, 8.012], [-6.035, 2.896, 7.952], [-14.001, 2.837, 8.02], [-9.988, 2.832, 8.024], [-1.996, 2.822, 8.049], [-11.935, 5.664, 9.903], [-4.067, 5.796, 9.928], [-15.992, 5.622, 10.001], [-6.068, 1.325, 9.925], [-8.081, 5.698, 10.013], [-13.984, 1.185, 9.985], [-10.015, 1.342, 10.082], [-2.01, 1.3, 10.159], [-11.936, 4.405, 11.86], [-6.099, 2.977, 11.807], [-15.942, 4.146, 11.922], [-13.805, 2.724, 11.93], [-4.114, 4.648, 12.039], [-8.072, 4.521, 12.068], [-9.97, 2.791, 12.225], [-2.235, 2.934, 12.263], [-1.632, 5.908, 12.997], [-6.073, 1.643, 13.951], [-12.849, 4.98, 14.362], [-4.896, 5.304, 14.381], [-13.368, 2.072, 14.472], [-8.344, 5.916, 14.552], [-10.729, 2.273, 14.873], [-0.103, 3.459, 14.947], [-3.721, 2.446, 15.122], [-15.475, 0.672, 15.164], [-6.713, 3.591, 15.301], [-2.636, 5.373, 15.577], [-10.579, 4.552, 15.659], [-14.368, 5.12, 17.048], [-10.291, 1.119, 17.16], [-2.223, 3.751, 17.36], [-6.133, 2.359, 17.399], [-13.254, 2.144, 17.392], [-4.998, 5.052, 17.694], [-8.807, 3.619, 17.528], [-1.045, 0.823, 17.764], [-7.83, 0.658, 17.804], [-11.94, 5.046, 17.749], [-15.932, 3.614, 18.091], [-3.849, 2.134, 18.141], [-15.306, 2.158, 19.897], [-11.255, 3.457, 19.538], [-3.291, 0.757, 20.019], [-7.32, 5.069, 19.876], [-2.16, 3.599, 20.473], [-14.174, 4.976, 20.255], [-6.1, 2.157, 20.379], [-10.218, 0.61, 20.157], [-0.986, 0.738, 20.867], [-12.997, 2.117, 20.589], [-5.026, 4.96, 20.819], [-9.061, 3.55, 20.715], [-0.397, 4.876, 22.607], [-12.432, 0.635, 22.41], [-4.443, 3.545, 22.732], [-8.379, 1.823, 22.307]]}, "structure_relaxed_in_r2scan": {"lattice_angstrom": [[0.0, 5.714, 0.0], [-16.008, 0.0, 0.0], [1.886, 2.914, 39.036]], "species": ["Y", "Y", "Y", "Y", "Ga", "Ga", "Ga", "Ga", "Ga", "Ga", "Ga", "Ga", "Y", "Y", "Y", "Y", "P", "Ga", "In", "In", "P", "P", "P", "P", "P", "P", "P", "Ga", "Ga", "Ga", "Ga", "In", "In", "In", "In", "P", "P", "P", "P", "Ga", "P", "Ga", "P", "Ga", "P", "Ga", "P", "P", "In", "P", "In", "P", "In", "P", "In", "Ga", "P", "Ga", "P", "Ga", "P", "Ga", "P", "P", "In", "P", "In", "P", "In", "P", "In", "Ga", "P", "Ga", "P", "Ga", "P", "Ga", "P", "P", "In", "P", "In", "P", "In", "P", "In", "Ga", "P", "Ga", "P", "Ga", "P", "Ga", "P", "P", "P", "P", "P", "In", "In", "In", "In", "Ga", "Ga", "Ga", "P", "Ga", "P", "P", "P", "P", "In", "P", "In", "P", "P", "In", "In", "Y", "P", "Y", "Ga", "P", "Y", "Ga", "Y", "Y", "Ga", "Ga", "Ga", "P", "Ga", "Ga", "Ga", "Ga", "Y", "Y", "Y", "Y", "Ga", "Ga", "Ga", "Ga", "Ga", "Ga", "Ga", "Ga", "Y", "Y", "Y", "Y", "Ga", "Ga", "Ga", "Ga", "Ga", "Ga", "Ga", "Ga"], "cartesian_positions_angstrom": [[-4.987, 3.551, -16.029], [-13.171, 0.631, -16.221], [-1.068, 4.888, -16.031], [-9.338, 1.942, -16.1], [0.046, 1.969, -15.718], [-12.091, 3.529, -15.636], [-8.017, 4.676, -15.548], [-4.022, 0.831, -15.248], [-7.166, 2.636, -14.307], [-3.191, 4.764, -13.86], [-11.503, 1.907, -13.966], [-15.38, 0.677, -13.776], [-10.405, 4.912, -13.532], [-14.381, 3.485, -13.356], [-6.219, 5.754, -13.244], [-2.029, 2.138, -13.117], [-0.89, 4.821, -13.005], [-13.169, 0.586, -12.752], [-9.29, 2.1, -12.427], [-6.15, 2.886, -11.82], [-3.997, 4.149, -11.77], [-12.369, 4.342, -11.728], [-8.241, 4.448, -11.764], [-1.973, 1.39, -10.265], [-14.016, 1.422, -10.259], [-10.017, 1.293, -10.049], [-6.018, 1.127, -10.0], [-3.855, 5.668, -9.972], [-12.089, 5.741, -9.886], [-8.128, 5.637, -9.764], [0.011, 5.977, -9.748], [-2.011, 2.804, -8.11], [-14.007, 2.838, -8.097], [-5.958, 2.81, -8.044], [-10.035, 2.847, -8.046], [-3.981, 4.389, -7.974], [-0.011, 4.393, -8.001], [-12.02, 4.404, -7.944], [-7.988, 4.308, -7.876], [-12.006, 0.0, -6.003], [-14.007, 1.308, -6.003], [-8.004, 0.0, -6.003], [-10.005, 1.308, -6.003], [-4.002, 0.0, -6.003], [-6.003, 1.308, -6.003], [0.0, 0.0, -6.003], [-2.001, 1.308, -6.003], [-12.006, 4.406, -4.002], [-14.007, 2.857, -4.002], [-8.004, 4.406, -4.002], [-10.005, 2.857, -4.002], [-4.002, 4.406, -4.002], [-6.003, 2.857, -4.002], [0.0, 4.406, -4.002], [-2.001, 2.857, -4.002], [-12.006, 0.0, -2.001], [-14.007, 1.308, -2.001], [-8.004, 0.0, -2.001], [-10.005, 1.308, -2.001], [-4.002, 0.0, -2.001], [-6.003, 1.308, -2.001], [0.0, 0.0, -2.001], [-2.001, 1.308, -2.001], [-12.006, 4.406, 0.0], [-14.007, 2.857, 0.0], [-8.004, 4.406, 0.0], [-10.005, 2.857, 0.0], [-4.002, 4.406, 0.0], [-6.003, 2.857, 0.0], [0.0, 4.406, 0.0], [-2.001, 2.857, 0.0], [-12.006, 0.0, 2.001], [-14.007, 1.308, 2.001], [-8.004, 0.0, 2.001], [-10.005, 1.308, 2.001], [-4.002, 0.0, 2.001], [-6.003, 1.308, 2.001], [0.0, 0.0, 2.001], [-2.001, 1.308, 2.001], [-12.006, 4.406, 4.002], [-14.007, 2.857, 4.002], [-8.004, 4.406, 4.002], [-10.005, 2.857, 4.002], [-4.002, 4.406, 4.002], [-6.003, 2.857, 4.002], [0.0, 4.406, 4.002], [-2.001, 2.857, 4.002], [-12.006, 0.0, 6.003], [-14.007, 1.308, 6.003], [-8.004, 0.0, 6.003], [-10.005, 1.308, 6.003], [-4.002, 0.0, 6.003], [-6.003, 1.308, 6.003], [0.0, 0.0, 6.003], [-2.001, 1.308, 6.003], [-11.995, 4.372, 7.945], [-8.029, 4.425, 7.996], [-0.01, 4.377, 7.985], [-3.994, 4.395, 8.009], [-6.034, 2.889, 7.971], [-14.003, 2.834, 8.035], [-9.99, 2.832, 8.04], [-1.999, 2.819, 8.061], [-11.942, 5.666, 9.912], [-4.062, 5.772, 9.959], [-15.991, 5.616, 10.0], [-6.071, 1.31, 9.932], [-8.086, 5.684, 10.028], [-13.985, 1.194, 9.993], [-10.02, 1.342, 10.086], [-2.007, 1.29, 10.149], [-11.932, 4.418, 11.865], [-6.098, 2.953, 11.827], [-15.935, 4.169, 11.913], [-13.791, 2.734, 11.949], [-4.128, 4.634, 12.047], [-8.068, 4.515, 12.082], [-9.976, 2.787, 12.251], [-2.215, 2.951, 12.241], [-1.598, 5.921, 13.033], [-6.094, 1.665, 13.998], [-12.862, 5.017, 14.376], [-4.935, 5.302, 14.34], [-13.35, 2.11, 14.476], [-8.322, 5.917, 14.574], [-10.788, 2.252, 14.888], [-0.135, 3.486, 14.972], [-3.716, 2.484, 15.093], [-15.421, 0.732, 15.193], [-6.711, 3.616, 15.311], [-2.671, 5.339, 15.556], [-10.578, 4.567, 15.64], [-14.384, 5.114, 17.038], [-10.278, 1.044, 17.105], [-2.232, 3.753, 17.368], [-6.132, 2.361, 17.401], [-13.266, 2.146, 17.416], [-4.936, 5.047, 17.731], [-8.833, 3.587, 17.523], [-1.066, 0.815, 17.757], [-7.826, 0.658, 17.785], [-11.978, 5.036, 17.742], [-15.942, 3.627, 18.085], [-3.842, 2.134, 18.124], [-15.3, 2.144, 19.855], [-11.284, 3.507, 19.561], [-3.297, 0.768, 20.016], [-7.282, 5.008, 19.798], [-2.133, 3.605, 20.452], [-14.158, 4.994, 20.19], [-6.143, 2.117, 20.381], [-10.154, 0.656, 20.164], [-0.974, 0.725, 20.837], [-12.986, 2.111, 20.594], [-4.988, 4.923, 20.799], [-9.046, 3.549, 20.668], [-0.366, 4.9, 22.597], [-12.43, 0.694, 22.461], [-4.476, 3.58, 22.796], [-8.392, 1.963, 22.372]]}}], "notes_on_the_results": {"notes": ["in 3 of its 4 cells the two crystals have mixed, so the interface isn't abrupt: the barrier there is that of the mixed layer found, and not of the contact's own crystal and face, and the interface energy includes the heat of that reaction, as far as this thin cell and short search let it go", "the search could add or remove atoms at the chemical potentials given, as if from a reservoir, and the interface energy includes what that gained; had the two crystals been their only source, with pure elements left over or the alloy's proportions shifted, the same cells would give 0.71 J/m², or less if those elements reacted in turn"]}, "run_times": ["structure search with the learned potential PET-MAD, 5 runs (123 to 177 atoms): 388 to 677 s each on 16 vCPUs (AMD EPYC, Intel Xeon).", "r²SCAN relaxation of a contact's cell in our DFT code, 4 runs (123 to 160 atoms): 57 to 306 s each on 16 vCPUs (AMD EPYC, Intel Xeon).", "r²SCAN single point of a contact's cell in our DFT code, 4 runs (123 to 160 atoms): 48 to 98 s each on 32 vCPUs (AMD EPYC).", "r²SCAN single point of the bulk semiconductor in our DFT code (4 atoms): 4 s on 16 vCPUs (AMD EPYC).", "r²SCAN single points of the bulk references in our DFT code, 5 runs (1 to 4 atoms): 4 to 11 s each on 8 vCPUs (AMD EPYC, Intel Xeon).", "r²SCAN single points of the bulk references in our DFT code (2 atoms): 5 s on 16 vCPUs (AMD EPYC)."]}